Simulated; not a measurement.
{"formula": "Ba3Fe2IrO9", "space_group": "P-3m1", "property": "band gap", "method": {"name": "HSE06, without phonons or spin–orbit coupling", "program": "dft", "known_error": "In our tests on 44 magnetic insulators of 3d metals, HSE06 missed the measured gap, mostly an edge of absorption, by 0.7 eV on average, and was usually too wide."}, "notes": ["Whether the gap is direct is judged in the zone of the magnetic cell, which is twice as large as the crystal's primitive cell and folds its bands.", "Spin–orbit coupling, which is left out, may change this gap.", "An atomic sphere holds only a third to three quarters of a 4d or 5d ion's spin.", "The remaining notes are on the crystal's structure and ground state.", "The magnetic orders were compared without spin–orbit coupling, which is strong on Ir, and can change which is lowest.", "r²SCAN+U can choose the wrong magnetic order, or give one to a crystal that really has none."], "caution": "Some of these results are doubtful; see the notes after them.", "structure": {"cell": {"a": 5.705, "c": 7.004}, "sites": [["Ba", "1a", 0, 0, 0], ["Ba", "2d", "1/3", "2/3", 0.3348], ["Fe", "2d", "1/3", "2/3", 0.8558], ["Ir", "1b", 0, 0, 0.5], ["O", "3e", 0.5, 0, 0], ["O", "6i", 0.1612, 0.8388, 0.6597]], "relaxed_in": "r²SCAN+U (U = 2.5 eV on Fe)", "starting_structure": "a calculated one from the Alexandria database"}, "values": {"band_gap_eV": 1.84, "gap_type": "direct", "least_direct_gap_eV": 1.84, "band_gap_with_spin_orbit_eV": null, "sizes_of_the_largest_moments_within_atomic_spheres_μB": {"Fe": 3.88, "Ir": 1.25, "O": 0.23}}, "ground_state": {"method": "r²SCAN+U", "program": "dft", "energy_above_hull_meV_per_atom": 9, "band_gap_eV": 0.73, "band_gap_with_spin_orbit_eV": 0.64, "magnetic_order": "antiferromagnetic"}, "notes_on_the_results": {"notes": ["HSE06 can hold up moments and open a false gap in a compound of a 4d or 5d metal that is really a metal, as many ruthenates and molybdates are.", "HSE06 with spin–orbit coupling isn't set up here for magnets. The change that the coupling makes in r²SCAN+U would leave a gap of 1.75 eV, but what it does to this partly filled shell there needn't hold in HSE06.", "The remaining notes are on the crystal's structure and ground state.", "The crystal lies 9 meV per atom above another structure of this formula, one built by analogy with a form of Ba₃Fe₂TiO₉, in space group P6_3mc."]}, "run_times": {"this_property": ["HSE06 single point with band energies (30 atoms, 36 k-points, bands at 3 k-points, spin-polarised): 95 s on 16 vCPUs (AMD EPYC)."]}}